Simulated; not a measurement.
{"formula": "Ti3PdN", "space_group": "I4/mcm", "property": "electric field gradients and quadrupole couplings", "method": {"name": "r²SCAN", "program": "dft", "known_error": "In our tests on 74 crystals, 83 quadrupole couplings of various elements lay typically 10% from the measured ones, and within 25% four times in five, though small ones can be far off."}, "notes": ["The gradients are for atoms at rest. Vzz is the tensor's principal value of largest size. A coupling is the size of eQVzz/h, for the isotope's tabulated quadrupole moment Q (Stone, IAEA, INDC(NDS)-0833, 2021). A site's number counts its element's sites in the structure's order."], "caution": "Some of these results are doubtful; see the notes after them.", "values": {"sites": {"Ti1": {"Vzz_1e21_V_per_m2": -7.78, "asymmetry": 0.0, "isotope": "49Ti", "quadrupole_coupling_size_MHz": 46.5, "highest_NQR_line_MHz": 9.96}, "Ti2": {"Vzz_1e21_V_per_m2": -6.87, "asymmetry": 0.25, "isotope": "49Ti", "quadrupole_coupling_size_MHz": 41.0, "highest_NQR_line_MHz": 8.73}, "Pd": {"Vzz_1e21_V_per_m2": null}, "N": {"Vzz_1e21_V_per_m2": 0.09, "asymmetry": 0.0, "Vzz_axis": "along c (towards a neighbouring Ti)", "isotope": "14N", "quadrupole_coupling_size_MHz": 0.042, "highest_NQR_line_MHz": 0.032}}}, "structure": {"cell": {"a": 5.75, "c": 8.265}, "sites": [["Ti", "4a", 0, 0, 0.25], ["Ti", "8h", 0.2106, 0.7106, 0], ["Pd", "4b", 0, 0.5, 0.25], ["N", "4c", 0, 0, 0]], "relaxed_in": "r²SCAN", "starting_structure": "a calculated one, made by putting other elements into a structure from the Materials Project or the Crystallography Open Database and relaxing it with the learned potential PET-OMat"}, "ground_state": {"method": "r²SCAN", "program": "dft", "energy_above_hull_meV_per_atom": 0, "magnetic_order": "none"}, "notes_on_the_results": {"notes": ["In 10²¹ V/m², Vzz comes out as +0.11 (asymmetry 0.00) at Pd. That isn't given as a value, since it's what is left of large parts that cancel, on which our codes have disagreed.", "By Löwdin's projections, N's p orbital along the axis of Vzz holds 1.43 electrons, and the two across it 1.43 each on average. These counts move charge from anions to cations, so they compare only between sites with like neighbours, and to about 0.03 electron. In our tests an imbalance of under 0.2 electron followed the gradient poorly.", "At Ti1 and Ti2, a coarser mesh of k-points may change the gradient by up to a quarter, or by 0.04 × 10²¹ V/m² where it is small."]}, "run_times": {"this_property": ["r²SCAN single point with electric field gradients (10 atoms, 14×14×14 k-mesh): 14 s on 16 vCPUs (AMD EPYC).", "r²SCAN single point with electric field gradients (10 atoms, 11×11×11 k-mesh): 22 s on 4 vCPUs (AMD EPYC).", "r²SCAN single point (10 atoms, 9×9×9 k-mesh): 20 s on 4 vCPUs (AMD EPYC).", "Together these used 6.5 vCPU-minutes."]}}